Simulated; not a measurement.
{"formula": "Mg4Ir2SnGe", "space_group": "P-6m2", "property": "Mössbauer parameters", "of": {"nucleus": "119Sn"}, "method": {"name": "r²SCAN", "program": "dft", "known_error": "In our tests its isomer shifts missed 27 measured ones by 0.12 mm/s on average, and its splittings were typically a quarter off, and too large for tin(II)."}, "notes": ["The parameters are for atoms at rest. Velocities are for the γ ray of 23.87 keV. The splitting has the sign of eQVzz, for the excited level's tabulated quadrupole moment Q of −132 mb (Stone, IAEA, INDC(NDS)-0833, 2021).", "The isomer shift is against CaSnO₃ or SnO₂, from the density at the nucleus by a straight line that is fitted to the measured shifts of 27 sites. How well it ranks similar crystals hasn't been tested.", "Spin–orbit coupling is left out, which can move the gradients at and beside Ir and Sn. In our tests it moved some heavy elements' by next to nothing, and Bi's in Bi₂Se₃ by over half."], "structure": {"cell": {"a": 4.414, "c": 8.663}, "sites": [["Mg", "2g", 0, 0, 0.3326], ["Mg", "2h", "1/3", "2/3", 0.1749], ["Ir", "1a", 0, 0, 0], ["Ir", "1d", "1/3", "2/3", 0.5], ["Sn", "1e", "2/3", "1/3", 0], ["Ge", "1f", "2/3", "1/3", 0.5]], "relaxed_in": "r²SCAN", "starting_structure": "a calculated one from the Open Quantum Materials Database"}, "values": {"sites": {"Sn": {"isomer_shift_mm_per_s": 1.6, "quadrupole_splitting_mm_per_s": -2.55, "Vzz_1e21_V_per_m2": 30.8, "asymmetry": 0, "Vzz_axis": "along c"}}}, "ground_state": {"method": "r²SCAN", "program": "dft", "energy_above_hull_meV_per_atom": 32, "magnetic_order": "none"}, "notes_on_the_results": {"notes": ["By Löwdin's projections, Sn's valence shell holds 1.54 s and 3.49 p electrons, of which the p orbital along the axis of Vzz holds 1.06 electrons, and the two across it 1.21 each on average. These counts move charge from anions to cations, so they compare only between sites with like neighbours, and to about 0.03 electron. In our tests an imbalance of under 0.2 electron followed the gradient poorly. In a few test crystals an s electron was worth about +3.6 mm/s of shift, and a p electron −0.4."]}, "run_times": {"this_property": ["r²SCAN single point with electric field gradients (8 atoms, 3,610 k-points): 16 s on 16 vCPUs (AMD EPYC).", "r²SCAN single point with electric field gradients (8 atoms, 1,800 k-points): 38 s on 4 vCPUs (AMD EPYC).", "r²SCAN single point (8 atoms, 726 k-points): 28 s on 4 vCPUs (AMD EPYC).", "Together these used 8.7 vCPU-minutes."]}}